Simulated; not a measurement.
{"formula": "C14H12Cl2Cu2N6", "space_group": "C2/c", "property": "orbital make-up of the electronic states", "method": {"name": "r²SCAN+rVV10, with Löwdin's projections of the states", "program": "our DFT code", "known_error": "In our tests on 61 crystals, our DFT code and VASP agreed within 0.05 eV on a centre and 1 point on a share nine times in ten, but another choice of orbitals often changes a share by 10 to 60% of itself, and typically moves a centre by 0.1 eV, or by 0.3 for an early metal's d and 0.7 for a metal's p."}, "notes": ["Our DFT code projects the states on free atoms' orbitals, made orthogonal by Löwdin's method, and our own script averages over energy, so counts and shares are approximate.", "A shell's centre is the mean energy of the middle 80% of its filled states, over all its element's atoms, and its marks are the means around their 10% and 90% points. Its count includes its share of the bonds, so a formally empty shell has one too.", "Energies are from the valence-band top, and states are counted down to −12 eV. A shell may have gaps between its marks, so its centre is a mean and needn't be a level. Weight in a distant band can pull a mark far out, and the centre too.", "The shares of the highest filled and the lowest empty state are means over any states that are degenerate with them. Those within 0.3 eV can differ, since a flatter band nearby can outweigh that state.", "The rest of the states lies in shells that aren't named, such as most elements' outer s, or in no orbital, as between the atoms. Most metals' empty p shells aren't projected on, so their neighbours' counts and shares take in part of that weight.", "The remaining notes are on the crystal's structure and ground state.", "r²SCAN binds monovalent Cu in halides too weakly against divalent Cu and the metal, by 0.3 to 0.5 eV for each Cu atom in our tests against measurement. So it makes the real CuCl, CuBr and CuI unstable, and halides with less Cu too stable.", "r²SCAN+rVV10 puts Cu's and Ag's filled d levels too high, so such a compound's gap is typically 0.6 to 1.1 eV too narrow, and can close."], "caution": "Some of these results are doubtful; see the notes after them.", "structure": {"cell": {"a": 7.28, "b": 14.938, "c": 13.283, "beta": 98.99}, "sites": [["Cu", "8f", 0.0239, 0.0173, 0.3688], ["C", "8f", 0.0086, 0.384, 0.4599], ["C", "8f", 0.0199, 0.2469, 0.9579], ["C", "8f", 0.0287, 0.2012, 0.4577], ["C", "8f", 0.0336, 0.3401, 0.955], ["C", "8f", 0.066, 0.339, 0.3771], ["C", "8f", 0.0763, 0.2469, 0.374], ["C", "8f", 0.0895, 0.1877, 0.7892], ["N", "8f", 0.0203, 0.0995, 0.9325], ["N", "8f", 0.0238, 0.1113, 0.4762], ["N", "8f", 0.0477, 0.1807, 0.8916], ["H", "8f", 0.0025, 0.456, 0.0457], ["H", "8f", 0.0737, 0.3758, 0.8907], ["H", "8f", 0.1024, 0.3797, 0.3157], ["H", "8f", 0.1203, 0.2097, 0.3121], ["H", "8f", 0.1685, 0.2494, 0.7846], ["H", "8f", 0.175, 0.13, 0.7764], ["Cl", "8f", 0.2387, 0.0441, 0.2567]], "relaxed_in": "r²SCAN+rVV10", "starting_structure": "a measured one from the Crystallography Open Database"}, "values": {"filled_shells": {"Cu 3d": {"electrons_per_atom": 9.7, "centre_eV": -0.84, "lower_mark_eV": -3.1, "upper_mark_eV": -0.1}, "C 2p": {"electrons_per_atom": 2.6, "centre_eV": -6.17, "lower_mark_eV": -9.9, "upper_mark_eV": -2.4}, "N 2p": {"electrons_per_atom": 2.7, "centre_eV": -6.2, "lower_mark_eV": -9.5, "upper_mark_eV": -2.4}, "H 1s": {"electrons_per_atom": 0.6, "centre_eV": -6.98, "lower_mark_eV": -10.3, "upper_mark_eV": -4.7}, "Cl 3p": {"electrons_per_atom": 5.7, "centre_eV": -3.2, "lower_mark_eV": -4.3, "upper_mark_eV": -0.9}}, "shares_within_0.3_eV_of_the_valence_band_top_percent": {"Cu 3d": 74, "Cl 3p": 13, "N 2p": 6, "C 2p": 2, "the rest": 5}, "shares_within_0.3_eV_of_the_conduction_band_bottom_percent": {"N 2p": 52, "C 2p": 35, "Cu 3d": 8, "Cl 3p": 2, "H 1s": 1, "the rest": 3}, "shares_of_the_highest_filled_state_percent": {"Cu 3d": 69, "Cl 3p": 26, "N 2p": 2, "C 2p": 1, "the rest": 2}, "shares_of_the_lowest_empty_state_percent": {"N 2p": 51, "C 2p": 35, "Cu 3d": 9, "Cl 3p": 2, "H 1s": 1, "the rest": 3}}, "ground_state": {"method": "r²SCAN+rVV10", "program": "our DFT code", "energy_above_hull_meV_per_atom": 267, "magnetic_order": "none"}, "notes_on_the_results": {"notes": ["What a shell has below the lowest energy that is counted, as in the 2s bands of N, O and F, is left out, so its count can be short. That limit may run through a band here, so the marks and centres of H 1s may depend on it.", "The remaining notes are on the crystal's structure and ground state.", "Its volume ends 6% smaller than in the measured structure from which it began. The calculation leaves out thermal and zero-point expansion."]}, "run_times": {"this_property": ["Our DFT code, r²SCAN+rVV10 single point with density of states (72 atoms, 48 k-points, 405-point k-mesh for the density of states): 3.8 min on 16 vCPUs (AMD EPYC)."]}}